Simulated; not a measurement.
{"material": "amorphous Si₀.₈Al₀.₂O₁.₉ on InGaAs₂", "family": "amorphous insulators on silicon, germanium and other cubic channels", "design": {"channel": "InGaAs2", "host": "Si", "guest": "Al", "share": 0.2, "nitrogen": 0}, "what": "one cell of amorphous Si₀.₈Al₀.₂O₁.₉", "formula": "Al8O76Si32", "method": "Quenched from the melt with the learned potential PET-MAD, which also gave the vibrations, and relaxed with its cell in r²SCAN (our DFT code). The gap with vibrations is from one snapshot, so its difference from the gap at rest is noisy. A gap is at Γ. It passes over one filled level for every 20 anions, and up to as many empty ones that are spread over fewer than ten atoms. The optical permittivity is from r²SCAN in VASP.", "check_against_measurements": {"summary": "This method failed its check, against internal photoemission from one group on 12 channels and photoemission from seven groups on silicon. Between channels, a change in the insulator's conduction edge over the channel's valence edge was 0.68 eV off (root mean square), where 0.5 was allowed and predicting no change gives 0.70. A change of insulator was 0.69 eV off for electrons, against 0.64, and 0.87 for holes, against 0.92. Without silica, both were about twice as far off as predicting no change. Against internal photoemission, the conduction edges of insulators other than silica lay 0.5 eV too low on silicon, on average, and 0.5 eV too high on germanium. Barriers for holes were 0.7 eV too high on average, and Al₂O₃'s and HfO₂'s on silicon 0.9 to 2.3 eV too high. Nine of the alloy channels weren't compared, SiGe among them. The channel's gap, which the barrier for electrons subtracts, is unchecked, as are the density, the permittivity and the bonds.", "properties": {}}, "caveats": ["By our own rule, a cell is partly crystallised if its cations' strongest Bragg peak is over half a perfect crystal's. Glassy ones have 0.15 to 0.4 of it, and some lie between.", "The hybrid's gaps of these glasses can miss those of real films by about 2 eV either way. Silica's is 9.9 eV against a measured 8.9 (Afanas'ev and Stesmans, 2000)."], "quench_ps": 13.8, "partly_crystallised": false, "density_g_cm3": 2.244, "optical_permittivity_zz": 2.137, "gap_ev": {"r2scan": 5.449, "hse06": 6.557, "dielectric_dependent_pbe0": 9.586, "dielectric_dependent_pbe0_with_vibrations": 9.342}, "cations": {"Al": {"anions_around": 4.25, "median_bond_angstrom": 1.751}, "Si": {"anions_around": 4.0, "median_bond_angstrom": 1.622}}, "largest_force_left_ev_angstrom": 0.063, "structure_from_learned_potential": {"lattice_angstrom": [[11.962, 0.0, 0.0], [0.0, 11.962, 0.0], [0.0, 0.0, 11.962]], "sites_fractional": [["O", 0.5802, 0.7645, 0.9251], ["Si", 0.0446, 0.0584, 0.4905], ["O", 0.3798, 0.9844, 0.5622], ["Si", 0.9382, 0.0769, 0.055], ["Si", 0.0882, 0.907, 0.2886], ["O", 0.0269, 0.5976, 0.3481], ["O", 0.8118, 0.2585, 0.7972], ["Si", 0.3779, 0.2667, 0.146], ["Al", 0.2424, 0.8282, 0.7641], ["O", 0.6402, 0.1507, 0.8913], ["O", 0.8135, 0.6125, 0.874], ["O", 0.7437, 0.039, 0.3623], ["O", 0.2187, 0.634, 0.4527], ["O", 0.5087, 0.7897, 0.1264], ["Si", 0.768, 0.1502, 0.8614], ["O", 0.8635, 0.496, 0.0307], ["O", 0.5216, 0.9722, 0.9948], ["Si", 0.5521, 0.3149, 0.3409], ["O", 0.8758, 0.8191, 0.8132], ["O", 0.2502, 0.9683, 0.7943], ["O", 0.2886, 0.1673, 0.1806], ["Si", 0.2852, 0.2664, 0.6188], ["O", 0.6313, 0.8336, 0.3912], ["Si", 0.3608, 0.6299, 0.8864], ["O", 0.0116, 0.4117, 0.4626], ["O", 0.9484, 0.9403, 0.0027], ["Si", 0.7721, 0.3826, 0.3626], ["Al", 0.8745, 0.9868, 0.2794], ["O", 0.1138, 0.3405, 0.0124], ["Si", 0.5972, 0.489, 0.5023], ["O", 0.0876, 0.3962, 0.2552], ["Al", 0.7893, 0.6229, 0.0379], ["Si", 0.0991, 0.6863, 0.4177], ["O", 0.1521, 0.6024, 0.659], ["O", 0.1733, 0.3338, 0.5836], ["Si", 0.6059, 0.8946, 0.9092], ["O", 0.2361, 0.6048, 0.928], ["O", 0.3654, 0.5617, 0.5916], ["O", 0.595, 0.6201, 0.4605], ["O", 0.0003, 0.9849, 0.3706], ["Si", 0.2875, 0.0959, 0.8132], ["O", 0.5957, 0.2027, 0.4094], ["Si", 0.7206, 0.1597, 0.4388], ["O", 0.9345, 0.43, 0.8145], ["Si", 0.307, 0.0651, 0.4841], ["O", 0.4189, 0.1069, 0.8337], ["Si", 0.126, 0.6282, 0.001], ["Si", 0.9787, 0.817, 0.072], ["O", 0.0395, 0.735, 0.5301], ["O", 0.29, 0.7705, 0.6201], ["O", 0.58, 0.9732, 0.2203], ["O", 0.4578, 0.2814, 0.256], ["Si", 0.5461, 0.6936, 0.0358], ["Si", 0.2978, 0.0452, 0.2307], ["O", 0.1748, 0.9888, 0.2333], ["O", 0.8722, 0.4489, 0.3041], ["O", 0.0428, 0.1909, 0.4681], ["O", 0.8443, 0.123, 0.9711], ["O", 0.8162, 0.0423, 0.7828], ["Si", 0.0524, 0.6985, 0.6627], ["O", 0.5453, 0.8008, 0.5899], ["O", 0.2508, 0.1692, 0.7041], ["O", 0.7435, 0.9045, 0.6062], ["O", 0.3495, 0.7521, 0.8305], ["O", 0.5572, 0.4806, 0.6327], ["O", 0.7088, 0.718, 0.7122], ["O", 0.8742, 0.7372, 0.0657], ["O", 0.1325, 0.7971, 0.3453], ["O", 0.2257, 0.1621, 0.9156], ["Si", 0.9383, 0.3025, 0.774], ["Si", 0.0057, 0.4618, 0.3355], ["Si", 0.428, 0.4791, 0.6789], ["O", 0.4408, 0.621, 0.9969], ["O", 0.3056, 0.3766, 0.1294], ["O", 0.5972, 0.9103, 0.7743], ["O", 0.3722, 0.9646, 0.152], ["O", 0.4099, 0.5328, 0.8015], ["O", 0.5121, 0.4104, 0.4303], ["Al", 0.8205, 0.0247, 0.6306], ["Si", 0.6525, 0.8361, 0.6734], ["Si", 0.5525, 0.7459, 0.4555], ["Si", 0.6744, 0.9253, 0.3039], ["O", 0.6527, 0.6266, 0.0786], ["O", 0.0952, 0.7619, 0.0325], ["O", 0.0291, 0.2301, 0.8416], ["O", 0.4575, 0.217, 0.0487], ["O", 0.9629, 0.2954, 0.6424], ["O", 0.7235, 0.4445, 0.4766], ["O", 0.6636, 0.3681, 0.2811], ["O", 0.929, 0.6497, 0.6933], ["O", 0.3267, 0.1966, 0.5087], ["O", 0.7843, 0.8785, 0.2464], ["O", 0.9933, 0.8745, 0.1971], ["Si", 0.9182, 0.5195, 0.9107], ["Al", 0.5055, 0.1347, 0.9424], ["Al", 0.847, 0.9352, 0.8872], ["Si", 0.8311, 0.7022, 0.7698], ["O", 0.3456, 0.0426, 0.3563], ["O", 0.4244, 0.7712, 0.4294], ["O", 0.7244, 0.9248, 0.9593], ["O", 0.9584, 0.0192, 0.5827], ["O", 0.0276, 0.5952, 0.9139], ["O", 0.1328, 0.5569, 0.1113], ["O", 0.7446, 0.129, 0.565], ["Si", 0.1112, 0.2231, 0.9518], ["Al", 0.1636, 0.4144, 0.1299], ["O", 0.1749, 0.0223, 0.4948], ["O", 0.0567, 0.1301, 0.0363], ["Al", 0.3968, 0.8446, 0.5526], ["Si", 0.2575, 0.6379, 0.5812], ["Si", 0.0482, 0.3085, 0.5386], ["Si", 0.4954, 0.9232, 0.1261], ["O", 0.8088, 0.2537, 0.3949], ["O", 0.3764, 0.354, 0.6679], ["O", 0.1019, 0.7921, 0.7444], ["O", 0.898, 0.0844, 0.1798]]}, "structure_after_r2scan": {"lattice_angstrom": [[12.078, 0.141, 0.041], [0.141, 11.845, -0.303], [0.041, -0.303, 12.066]], "sites_fractional": [["O", 0.5849, 0.7632, 0.92], ["Si", 0.0411, 0.0575, 0.4897], ["O", 0.3733, 0.9808, 0.5633], ["Si", 0.9316, 0.0831, 0.0568], ["Si", 0.0856, 0.9074, 0.286], ["O", 0.0199, 0.5958, 0.3575], ["O", 0.8112, 0.2618, 0.8032], ["Si", 0.3741, 0.2635, 0.1562], ["Al", 0.2416, 0.8275, 0.7642], ["O", 0.6376, 0.157, 0.894], ["O", 0.8219, 0.6185, 0.871], ["O", 0.7426, 0.035, 0.3641], ["O", 0.2177, 0.6387, 0.446], ["O", 0.511, 0.7927, 0.1201], ["Si", 0.7642, 0.1544, 0.8617], ["O", 0.8686, 0.5041, 0.0261], ["O", 0.5273, 0.9748, 0.9967], ["Si", 0.5558, 0.3127, 0.3414], ["O", 0.8798, 0.8231, 0.8091], ["O", 0.2501, 0.9703, 0.7858], ["O", 0.2862, 0.1675, 0.1953], ["Si", 0.2827, 0.266, 0.6232], ["O", 0.6283, 0.8341, 0.3863], ["Si", 0.3605, 0.6322, 0.8839], ["O", 0.0162, 0.4108, 0.468], ["O", 0.9505, 0.9449, 0.0004], ["Si", 0.7748, 0.3731, 0.3668], ["Al", 0.8727, 0.9823, 0.2719], ["O", 0.1138, 0.3469, 0.0117], ["Si", 0.6008, 0.4922, 0.5017], ["O", 0.0883, 0.3986, 0.2558], ["Al", 0.7919, 0.6312, 0.032], ["Si", 0.0954, 0.689, 0.4181], ["O", 0.1535, 0.6002, 0.6476], ["O", 0.1691, 0.3344, 0.5967], ["Si", 0.6113, 0.8934, 0.9087], ["O", 0.2413, 0.6033, 0.9315], ["O", 0.363, 0.5535, 0.5788], ["O", 0.6052, 0.6218, 0.4598], ["O", 0.9968, 0.9893, 0.3672], ["Si", 0.2872, 0.0969, 0.8161], ["O", 0.5962, 0.2036, 0.4125], ["Si", 0.7189, 0.1571, 0.4431], ["O", 0.9386, 0.4307, 0.8121], ["Si", 0.2994, 0.056, 0.4849], ["O", 0.4166, 0.1028, 0.8412], ["Si", 0.1307, 0.6288, 0.0032], ["Si", 0.9795, 0.8229, 0.0663], ["O", 0.0414, 0.7427, 0.5336], ["O", 0.2935, 0.7657, 0.6222], ["O", 0.5803, 0.9752, 0.2217], ["O", 0.4592, 0.28, 0.2602], ["Si", 0.5497, 0.6942, 0.0274], ["Si", 0.2954, 0.0418, 0.2342], ["O", 0.1753, 0.9822, 0.2318], ["O", 0.8746, 0.4373, 0.3123], ["O", 0.047, 0.1901, 0.4697], ["O", 0.8399, 0.12, 0.9681], ["O", 0.8119, 0.0437, 0.7802], ["Si", 0.0546, 0.6988, 0.6609], ["O", 0.5498, 0.8038, 0.5895], ["O", 0.2569, 0.1777, 0.7149], ["O", 0.7452, 0.9016, 0.6049], ["O", 0.3446, 0.7555, 0.836], ["O", 0.5567, 0.486, 0.6291], ["O", 0.7153, 0.7176, 0.7094], ["O", 0.8764, 0.745, 0.0586], ["O", 0.1203, 0.7945, 0.3406], ["O", 0.217, 0.1554, 0.921], ["Si", 0.937, 0.2998, 0.7752], ["Si", 0.0051, 0.4579, 0.3431], ["Si", 0.4271, 0.479, 0.6688], ["O", 0.4463, 0.6217, 0.9871], ["O", 0.3023, 0.3747, 0.1385], ["O", 0.6004, 0.9107, 0.7765], ["O", 0.3738, 0.9671, 0.1487], ["O", 0.4056, 0.5367, 0.7906], ["O", 0.5161, 0.417, 0.4266], ["Al", 0.8176, 0.0247, 0.6287], ["Si", 0.6571, 0.8358, 0.6726], ["Si", 0.557, 0.7474, 0.4538], ["Si", 0.6736, 0.9234, 0.3024], ["O", 0.6562, 0.6283, 0.0699], ["O", 0.0979, 0.7659, 0.0328], ["O", 0.025, 0.2269, 0.8436], ["O", 0.4514, 0.2097, 0.0567], ["O", 0.9604, 0.2909, 0.6438], ["O", 0.7253, 0.4405, 0.4801], ["O", 0.6695, 0.3567, 0.2835], ["O", 0.9349, 0.6465, 0.6896], ["O", 0.3145, 0.1895, 0.5112], ["O", 0.7821, 0.8733, 0.2414], ["O", 0.9897, 0.8817, 0.1938], ["Si", 0.925, 0.5243, 0.9089], ["Al", 0.5053, 0.1322, 0.9462], ["Al", 0.8483, 0.9426, 0.8856], ["Si", 0.8367, 0.7034, 0.7667], ["O", 0.3409, 0.0308, 0.358], ["O", 0.4281, 0.7655, 0.433], ["O", 0.7283, 0.9244, 0.9571], ["O", 0.9545, 0.0228, 0.5802], ["O", 0.0354, 0.5943, 0.9145], ["O", 0.1362, 0.5628, 0.1132], ["O", 0.7386, 0.1285, 0.5681], ["Si", 0.1047, 0.2249, 0.9542], ["Al", 0.1629, 0.4185, 0.1329], ["O", 0.1692, 0.0132, 0.4936], ["O", 0.0444, 0.1442, 0.0425], ["Al", 0.3981, 0.8401, 0.558], ["Si", 0.2579, 0.6353, 0.5726], ["Si", 0.0485, 0.3089, 0.5444], ["Si", 0.4983, 0.9275, 0.1247], ["O", 0.81, 0.2449, 0.4008], ["O", 0.3799, 0.3522, 0.6589], ["O", 0.1037, 0.7902, 0.7481], ["O", 0.8852, 0.0851, 0.1789]]}, "run_times": ["r²SCAN and HSE06 on the channel's crystal in our DFT code (8 atoms): 279 s on 16 vCPUs (AMD EPYC).", "melt, quench and vibrations of the glass with PET-MAD, 6 runs (116 atoms): 2,184 to 2,346 s each on 4 vCPUs (AMD EPYC).", "r²SCAN relaxation of the glass in our DFT code, 6 runs (116 atoms): 107 to 225 s each on 16 vCPUs (AMD EPYC, Intel Xeon).", "levels of the glass in our DFT code, once with HSE06 and twice with dielectric-dependent PBE0, 6 runs (116 atoms): 189 to 423 s each on 16 vCPUs (AMD EPYC).", "melt and quench of the insulator on the channel with PET-MAD, 10 runs (274 atoms): 495 to 1,045 s each on 16 vCPUs (AMD EPYC, Intel Xeon).", "r²SCAN relaxation of the stack in our DFT code, 10 runs (274 atoms): 295 to 503 s each on 16 vCPUs (AMD EPYC, Intel Xeon)."]}